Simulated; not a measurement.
{"step": "cyclo[CH(SiH2)CHCHCHCH]* → cyclo[CH(SiH)CHCHCHCH]* + H*", "face": "NiSi(111)", "about": "Part of a network of reactions for the thermal atomic layer deposition of NiSi on itself. The slab was cut from the crystal at rev-vdW-DF2's lattice (a = 5.156, b = 3.364, c = 5.600 Å), and is 8.2 Å thick, with its lowest 57% of atoms held and Ni and Si outermost. In rev-vdW-DF2 it had the lowest surface energy, by only 1 to 3%, of 39 endings of 9 low-index faces that aren't polar, each in its smallest cell, at chemical potentials midway between those of the film's equilibria with its two neighbouring solids. In rev-vdW-DF2's tests of this slab with Cl, CO and an adatom, a finer k-mesh than the energies' moved an energy of adsorption by up to 0.01 eV (0.8%), a wider cell (where the site was the same) by 0.009 eV (0.7%), and more held layers by 0.03 eV (2.3%), where the percentages are of those energies' mean size.", "method": "Plane-wave PAW DFT in our DFT code. rev-vdW-DF2 made the structures and vibrations, from starts that learned potentials proposed, and r²SCAN+rVV10, optB88-vdW and RPBE are single points on those structures. optB88-vdW is close kin to rev-vdW-DF2, so their agreement shows little, and RPBE has no dispersion, so it binds large fragments too weakly. A star marks what is adsorbed. Each fragment is alone in its cell on a clean face, where a film that grows is crowded and rough. Energies are electronic, with no zero-point energy unless they say so. The slab is Ni42Si48, with its lowest 51 atoms held, in a cell of 1.16 nm² by 25 Å, with a dipole correction. Its k-mesh is 2×2 shifted for structures and 3×3 shifted for energies, which are extrapolated from a Gaussian smearing of 0.2 eV. Each energy had a search for lower electronic states. rev-vdW-DF2's also tested for a magnet, and the other methods have spin only where it found one. Wavenumbers are with the slab held still, so by the reduced mass the stretch of a bond to one of its atoms is too low, by up to about half where that atom is much the lighter. Reactants and products are each at their lowest found, and apart, from runs that aren't among those timed here. Atoms count as bonded within 1.22 times the sum of their covalent radii plus 0.1 Å, and hollows of different stacking aren't told apart.", "search": "The learned potential PET-MAD began 18 scans and 40 guesses with the bonds half made, and refined the lowest, which it also tried at 24 other places. Another learned potential climbed from 32 copies of the lowest tops. DFT tried 3 of the lowest paths, and a lower one may exist. Moves between sites and conformers are taken to be faster than the step. One calculator jumped between all these structures, which is the likely cause of any warning on its trajectory's energy.", "known_errors": ["Against 15 barriers of small molecules on Ru, Rh, Ir and NiAl, derived from measurements (three are those of functionals that match molecular beams, one of them RPBE), the mean absolute error was 0.41 eV (46% of the mean size) in rev-vdW-DF2, 0.50 (55%) in r²SCAN+rVV10, 0.35 (39%) in optB88-vdW and 0.16 (18%) in RPBE. On average rev-vdW-DF2 put the 7 from the gas 0.56 eV (77%) too low, the 5 splittings on the surface 0.29 eV (31%) too low and the 3 recombinations 0.28 eV (22%) too high. In rev-vdW-DF2, 29 differences between them of over 0.2 eV (0.87 on average) were 58% off, and 86% had the right sign. So rev-vdW-DF2 missed our pass mark (0.2 eV and 25%, with differences under 50% off and 85% right in sign). RPBE met it. Trends between faces are barely tested. No measured case had a halogen, a precursor or a large ligand, or was on Mo or a silicide.", "A random 162 steps were searched again on PET-MAD alone, about three times as hard and from another seed. In rev-vdW-DF2 its top was over 0.1 eV lower (about 14% of a typical barrier) in 24, and that much higher in 11. Only 10 of the lower ones were converged saddles that lead to the products, and those were at most 0.5 eV lower.", "As a test of the program alone, VASP made r²SCAN+rVV10 single points on the same structures for 1099 steps of smaller fragments without spin. Its barriers differed from our DFT code's by a mean 0.004 eV (0.6% of their mean size), and by at most 0.03."], "outcome": "The top is a saddle that was converged on DFT's forces, with a negative curvature along its mode. DFT relaxations from its two sides gave the structures before and after it. Those could stop at 0.05 eV/Å, so either may be a shelf and no true minimum.", "reaction_energy_eV": {"rev-vdW-DF2": -0.31, "r²SCAN+rVV10": -0.4, "optB88-vdW": -0.28, "RPBE": -0.34, "range": "0.12 eV, 36% of their mean size (0.12 eV without RPBE)", "signs": "agree"}, "in_rev-vdW-DF2": {"apart": {"cyclo[CH(SiH2)CHCHCHCH]*": "Si to 1 Ni; C to 1 Si (×3); C to 1 Ni and 1 Si", "H*": "H to 1 Si", "cyclo[CH(SiH)CHCHCHCH]*": "Si to 1 Ni and 1 Si; C to 1 Ni; C to 1 Si (×3)"}, "along_the_path": {"before": {"eV_against_the_top_on_the_structures_mesh": -0.06, "parting_Si1–H2_Å": 1.72, "bonded": "Si to 1 Ni and 1 Si; H to 1 Ni; C to 1 Si (×3); C to 1 Ni"}, "top": {"eV_against_the_top_on_the_structures_mesh": 0.0, "parting_Si1–H2_Å": 2.2, "bonded": "Si to 1 Ni and 2 Si; H to 1 Ni; C to 1 Si (×3); C to 1 Ni"}, "after": {"eV_against_the_top_on_the_structures_mesh": -0.18, "parting_Si1–H2_Å": 2.98, "bonded": "Si to 1 Ni and 2 Si; H to 1 Ni and 1 Si; C to 1 Si (×3); C to 1 Ni"}}, "at_the_top": {"bonds_to_the_slab_Å": {"Si1–Ni(s)": [2.32], "Si1–Si(s)": [2.35, 2.88], "H2–Ni(s)": [1.51], "C6–Si(s)": [1.89], "C8–Ni(s)": [2.15], "C10–Si(s)": [1.91], "C12–Si(s)": [1.96]}, "own_bonds_Å": {"Si1–H3": 1.5, "Si1–C4": 1.95, "C4–C6": 1.55, "C6–C8": 1.55, "C8–C10": 1.53, "C4–C12": 1.54, "C10–C12": 1.53}, "bader_charge_e": -1.77, "bader_charges_e": {"Si1": 1.53, "C4": -0.6, "C6": -0.63, "C8": -0.2, "C10": -0.6, "C12": -0.56}, "work_function_eV": {"clean": 4.92, "with_it": 4.31}, "d_band_centre_of_the_bonded_atoms_when_clean_eV": -2.02, "largest_move_of_a_slab_atom_Å": 0.89, "wavenumbers_cm-1": "377i 151 190 242 274 327 368 379 432 455 507 588 617 638 696 723 766 772 851 890 900 940 977 995 1007 1011 1089 1134 1157 1190 1223 1230 1800 2077 2883 2952 2976 2977 3009", "structure_Å": "Si1 0.00 0.00 1.40; H2 -2.05 -0.80 1.38; H3 -0.48 0.84 2.55; C4 1.02 -1.49 2.14; H5 0.90 -1.44 3.24; C6 2.51 -1.68 1.80; H7 3.19 -1.18 2.51; C8 2.77 -3.20 1.67; H9 3.48 -3.64 2.38; C10 1.40 -3.88 1.57; H11 1.24 -4.67 2.32; C12 0.36 -2.76 1.56; H13 -0.58 -3.02 2.06; Si(s) 0.93 1.46 -0.19; Si(s) -0.13 -2.33 -0.28; Ni(s) -1.68 -0.63 -0.08; Si(s) 3.09 -1.44 0.01; Ni(s) 3.80 -3.66 -0.15; Si(s) 1.69 -4.53 -0.21"}}, "notes_on_the_results": {"doubts": ["The top moves an atom of the slab by 0.89 Å, so it doesn't simply lie on the face as that was cut."]}, "run_times": ["a search for a fragment's poses with the learned potential PET-MAD (103 atoms): 709 s on 16 vCPUs (AMD EPYC).", "a search for a step's saddles with the learned potential PET-MAD (103 atoms): 1,224 s on 16 vCPUs (AMD EPYC).", "rev-vdW-DF2 search for a saddle and its ends in our DFT code, with the learned potential PET-MAD choosing the steps, 2 runs (103 atoms): 307 to 791 s each on 16 vCPUs (AMD EPYC).", "rev-vdW-DF2 relaxation of a slab in our DFT code (90 atoms): 40 s on 16 vCPUs (AMD EPYC).", "rev-vdW-DF2 single point on a slab in our DFT code, with a search for lower electronic states, 3 runs (90 to 103 atoms): 27 to 462 s each on 16 vCPUs (AMD EPYC).", "r²SCAN+rVV10 single point on a slab in our DFT code, with a search for lower electronic states, 2 runs (90 to 103 atoms): 126 to 260 s each on 16 vCPUs (AMD EPYC).", "optB88-vdW single point on a slab in our DFT code, with a search for lower electronic states, 2 runs (90 to 103 atoms): 44 to 67 s each on 16 vCPUs (AMD EPYC).", "RPBE single point on a slab in our DFT code, with a search for lower electronic states, 2 runs (90 to 103 atoms): 29 to 63 s each on 16 vCPUs (AMD EPYC).", "searches for saddles and their ends with a learned potential, and not DFT (103 atoms): 24 s on one shared H100.", "rev-vdW-DF2 force constants of an adsorbate by finite differences in our DFT code, 3 runs (103 atoms): 445 to 598 s each on 16 vCPUs (AMD EPYC)."]}